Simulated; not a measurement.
{"material": "amorphous Mo₆₄Nb₃₆", "nominal_atomic_percent": {"Mo": 64.0, "Nb": 36.0}, "how_its_cells_were_made": "The learned potential PET-MAD-S 1.6 cooled 6 melts of about 100 atoms (starting temperature 2100 to 2300 K) at 17 to 170 K/ps, with its pressure corrected to DFT's, to 45% of their starting temperature, and then to 300 K in a few ps. VASP, in r²SCAN at one k-point, without spin, then relaxed each glass's atoms and volume at 0 K. So fast a quench leaves more disorder than a real glass has, and the composition may really crystallise or unmix.", "cell": "Number 4 of 5. One cell's values scatter about the glass's.", "atoms_in_the_cell": {"Mo": 64, "Nb": 36}, "structure": {"method": "A learned potential's quench, relaxed in r²SCAN by VASP.", "cubic_cell_side_angstrom": 11.932, "positions_angstrom": {"Mo": [[8.83, 9.72, 9.94], [7.53, 4.18, 8.98], [2.66, 2.36, 2.85], [9.53, 1.23, 4.0], [9.82, 5.76, 10.07], [2.45, 3.15, 11.73], [4.49, 6.16, 6.47], [3.81, 4.02, 4.84], [8.04, 9.29, 7.21], [9.21, 4.38, 0.2], [4.5, 0.73, 8.71], [7.08, 4.44, 1.8], [7.2, 8.68, 3.02], [3.64, 5.47, 11.47], [7.21, 1.19, 5.07], [11.01, 10.62, 8.35], [0.04, 1.78, 3.18], [3.72, 10.51, 6.36], [1.71, 2.41, 5.79], [10.5, 9.55, 5.87], [7.1, 6.56, 6.92], [6.73, 1.68, 8.06], [8.82, 11.79, 6.87], [0.22, 3.39, 1.09], [10.14, 3.83, 2.66], [5.72, 6.91, 1.57], [10.22, 1.78, 0.42], [11.77, 3.93, 8.03], [2.75, 9.9, 3.21], [10.34, 8.4, 3.36], [11.86, 10.66, 3.5], [5.34, 5.59, 8.85], [9.81, 3.2, 9.67], [4.74, 2.97, 10.09], [0.32, 6.36, 8.69], [2.51, 4.87, 9.18], [8.07, 2.03, 2.05], [8.39, 10.48, 4.37], [11.47, 1.36, 7.92], [5.7, 8.63, 5.1], [1.57, 5.81, 1.26], [6.94, 11.61, 2.28], [8.08, 7.05, 0.11], [2.91, 8.01, 6.03], [4.18, 3.47, 7.52], [2.14, 2.47, 8.64], [3.13, 10.1, 0.28], [2.23, 0.24, 4.37], [3.14, 7.71, 1.54], [3.19, 7.23, 8.71], [3.97, 0.34, 2.0], [8.17, 11.77, 0.02], [4.89, 7.65, 11.09], [8.63, 6.36, 2.52], [3.54, 6.71, 3.89], [10.83, 11.02, 11.5], [11.16, 3.3, 5.37], [5.26, 11.19, 4.17], [5.05, 2.64, 0.71], [10.8, 5.72, 4.28], [2.9, 0.77, 10.94], [5.0, 9.59, 1.84], [10.05, 11.52, 2.01], [0.24, 4.81, 10.82]], "Nb": [[11.44, 0.39, 5.64], [10.98, 6.42, 1.15], [1.82, 5.2, 6.35], [9.1, 9.24, 1.13], [5.65, 2.48, 3.46], [1.71, 7.67, 11.01], [6.2, 11.05, 6.68], [1.22, 9.95, 5.72], [1.05, 7.6, 3.65], [6.54, 9.47, 11.63], [6.32, 5.03, 11.29], [1.07, 8.91, 8.26], [10.88, 8.3, 10.68], [1.19, 0.21, 1.24], [6.12, 5.87, 4.13], [4.36, 1.37, 5.91], [9.97, 7.79, 7.98], [5.47, 8.56, 8.12], [9.34, 0.62, 9.63], [1.14, 4.52, 3.62], [0.22, 1.62, 10.48], [7.46, 2.31, 11.18], [0.4, 9.21, 1.24], [8.33, 4.04, 4.48], [11.83, 7.23, 6.09], [6.8, 11.2, 9.37], [4.07, 4.69, 2.12], [1.15, 10.57, 10.47], [9.51, 5.18, 7.12], [8.66, 7.38, 5.13], [6.39, 3.76, 6.22], [3.75, 10.0, 9.55], [9.08, 2.45, 6.95], [7.6, 7.19, 9.51], [1.86, 0.03, 7.73], [5.36, 0.12, 11.62]]}}, "density": {"method": "The volume that VASP's r²SCAN gave after the learned potential's quench.", "known_error": "Against 31 measured amorphous metals it was 3% high on average, and its root-mean-square error in a change was 9%.", "g_per_cm3": 9.27}, "resistivity": {"method": "Calculated by the Kubo–Greenwood formula, in r²SCAN without spin, by our plane-wave PAW DFT code, at 500 eV on a shifted 3×3×3 mesh. The formula's delta function is broadened to a half-width of 0.1 eV at 1/e of its height. The conductivity is averaged over the axes. The structure is VASP's relaxed one, with no thermal motion, so the temperature enters only by the Fermi function. Spin–orbit coupling, localisation beyond the cell, and a real sample's impurities, voids and surfaces are left out.", "known_error": "It narrowly missed our bar on 93 measured amorphous metals with under 40% of Mn, Fe and Co. It was about 10% low on average, and the root-mean-square error of the logarithm was 26% (32% among films), against 53% for one constant. By a split made afterwards, the 71 that are based on transition metals give 21% against 28%, with 83% of clearly different pairs in the right order, where our bar is 85%. All ten that measure over 300 µΩ cm came out at 0.4 to 0.7 of that. Only one of the 93 held nitrogen, and none was a boride or phosphide of an early transition metal.", "at_300_k_microohm_cm": 101.0, "at_other_broadenings_microohm_cm": {"0.05 eV": 105.0, "0.2 eV": 98.1, "0.4 eV": 96.9}, "notes_on_the_results": {"cautions": ["Among the checked alloys that were calculated at 100 to 200 µΩ cm, one constant did as well as this method (22%), so a small difference from another such alloy may not be real."]}}, "density_of_states": {"method": "Our sums over the same levels, in r²SCAN without spin, by our plane-wave PAW DFT code, each broadened by exp(−x²/s²) with s = 0.15 eV, and counting both spins.", "known_error": "It wasn't checked against measurements. A measured Sommerfeld coefficient is larger than the bare one, by the electrons' coupling to vibrations and spins.", "at_the_fermi_level_per_ev_and_atom": 0.88}, "run_times": ["r²SCAN ground state and Kubo–Greenwood sums in our DFT code (100 atoms): 364 s on 16 vCPUs (AMD EPYC)."]}